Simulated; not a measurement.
{"formula": "GaNbO4", "space_group": "I4_1md", "property": "spin–orbit splittings at the band edges", "method": {"name": "r²SCAN with spin–orbit coupling", "program": "dft", "known_error": "In our tests on 11 semiconductors with no atom heavier than tellurium, r²SCAN's split-off energies were typically 5% under the measured ones (in Carrier and Wei, arXiv:cond-mat/0403409), while its gaps are usually too narrow, and its spin splittings have had only one test against measurement (Sakano et al., arXiv:1205.3005)."}, "notes": ["The bands, and so the gap, were made self-consistent with spin–orbit coupling, with no atom moved.", "The remaining notes are on the crystal's structure and ground state.", "The gap in r²SCAN is typically 20 to 30% too narrow, by our tests."], "values": {"r²SCAN_gap_without_the_coupling_eV": 2.38, "r²SCAN_gap_with_the_coupling_eV": 2.37, "valence_top_at": "Γ", "conduction_bottom_at": "Γ", "valence_spin_splitting_meV": 0, "valence_spin_splitting_coefficient_α_eV_Å": "under 0.05", "conduction_spin_splitting_meV": 0, "conduction_spin_splitting_coefficient_α_eV_Å": 0.08}, "structure": {"cell": {"a": 6.566, "c": 6.049}, "sites": [["Ga", "4a", 0, 0, 0], ["Nb", "4a", 0, 0, 0.4901], ["O", "8b", 0, 0.1956, 0.7546], ["O", "8b", 0, 0.2006, 0.2592]], "relaxed_in": "r²SCAN", "starting_structure": "a calculated one from the Alexandria database"}, "ground_state": {"method": "r²SCAN", "program": "dft", "energy_above_hull_meV_per_atom": 52, "magnetic_order": "none"}, "notes_on_the_results": {"notes": ["Without the coupling, neither edge is a threefold level that lies clear of the other bands, so no split-off energy is given.", "Spins at the valence edge: the band's two branches lie within 1 meV of each other. Near Γ they have no splitting that is linear in k, or one with a coefficient under 0.05 eV Å.", "Spins at the conduction edge: the band's two branches lie within 1 meV of each other. Near Γ they part by 2αk, with a linear coefficient α of 0.08 eV Å across [0 0 1] and next to nothing along it. The spins circle round the point at right angles to k, in Rashba's pattern. Their component along any one axis makes up at most 50% of their squared length, with each direction of k weighted by its splitting squared. Rashba's pattern makes up 100% of the spins' squared length, with the same weights.", "The remaining notes are on the crystal's structure and ground state.", "The crystal lies 52 meV per atom above another structure of this formula, one from the Materials Project in space group C2/m."]}, "run_times": {"this_property": ["r²SCAN+SOC single point with band energies (12 atoms, 4×4×4 k-mesh, with a search for the band edges over many further k-points): 13 s on 16 vCPUs (AMD EPYC)."]}}